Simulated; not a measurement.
{"formula": "Ca2VO4", "space_group": "P2_1/c", "property": "electric field gradients and quadrupole couplings", "method": {"name": "r²SCAN+U (U = 1 eV on V)", "program": "dft", "known_error": "In our tests on 74 crystals, none a known magnet or with a U, 83 quadrupole couplings lay typically 10% from the measured ones, but small ones can be far off, and in four salts with nearly degenerate d orbitals Fe's Mössbauer splittings were mostly 1.6 to 3 times too large."}, "notes": ["The gradients are for atoms at rest. Vzz is the tensor's principal value of largest size. A coupling is the size of eQVzz/h, for the isotope's tabulated quadrupole moment Q (Stone, IAEA, INDC(NDS)-0833, 2021). A site's number counts its element's sites in the structure's order.", "The gradients are those of the magnetic state, whose order, uneven filling of the orbitals or slight distortion can give a site a gradient or an asymmetry that the structure's symmetry forbids. Where it makes a site's atoms differ, the largest is given. An NQR line leaves out the hyperfine field of that order, which would split it.", "The remaining notes are on the crystal's structure and ground state.", "r²SCAN+U can choose the wrong magnetic order, or give one to a crystal that really has none.", "A U can give moments to a compound with one d electron that really has none, as it does the metal SrVO₃, and VO₂, whose ions really pair."], "caution": "Some of these results are doubtful; see the notes after them.", "values": {"sites": {"Ca1": {"Vzz_1e21_V_per_m2": -2.63, "asymmetry": 0.78, "isotope": "43Ca", "quadrupole_coupling_size_MHz": 2.6, "highest_NQR_line_MHz": 0.52}, "Ca2": {"Vzz_1e21_V_per_m2": -2.71, "asymmetry": 0.42, "isotope": "43Ca", "quadrupole_coupling_size_MHz": 2.67, "highest_NQR_line_MHz": 0.562}, "V": {"Vzz_1e21_V_per_m2": -6.31, "asymmetry": 0.99, "isotope": "51V", "quadrupole_coupling_size_MHz": 7.94, "highest_NQR_line_MHz": 1.52}, "O1": {"Vzz_1e21_V_per_m2": -3.45, "asymmetry": 0.81, "isotope": "17O", "quadrupole_coupling_size_MHz": 2.14, "highest_NQR_line_MHz": 0.583}, "O2": {"Vzz_1e21_V_per_m2": -2.54, "asymmetry": 0.42, "isotope": "17O", "quadrupole_coupling_size_MHz": 1.57, "highest_NQR_line_MHz": 0.457}, "O3": {"Vzz_1e21_V_per_m2": -4.01, "asymmetry": 0.4, "isotope": "17O", "quadrupole_coupling_size_MHz": 2.48, "highest_NQR_line_MHz": 0.723}, "O4": {"Vzz_1e21_V_per_m2": -1.65, "asymmetry": 0.23, "isotope": "17O", "quadrupole_coupling_size_MHz": 1.02, "highest_NQR_line_MHz": 0.304}}}, "structure": {"cell": {"a": 5.655, "b": 6.878, "c": 10.428, "beta": 114.37}, "sites": [["Ca", "4e", 0.0054, 0.0079, 0.2102], ["Ca", "4e", 0.271, 0.6406, 0.0576], ["V", "4e", 0.3741, 0.2049, 0.0847], ["O", "4e", 0.1412, 0.1639, 0.6356], ["O", "4e", 0.2601, 0.5287, 0.5352], ["O", "4e", 0.2974, 0.15, 0.4254], ["O", "4e", 0.3053, 0.7412, 0.286]], "relaxed_in": "r²SCAN+U (U = 1 eV on V)", "starting_structure": "a guess, made by putting other elements into another crystal's structure, and relaxing or resizing it with learned potentials"}, "ground_state": {"method": "r²SCAN+U", "program": "dft", "energy_above_hull_meV_per_atom": 45, "magnetic_order": "antiferromagnetic"}, "notes_on_the_results": {"notes": ["By Löwdin's projections, V's d orbitals hold 3.31 electrons, and dxy + dx²−y² − (dxz + dyz)/2 − dz² is −0.33, with z along the axis of Vzz. These counts move charge from anions to cations, so they compare only between sites with like neighbours, and to about 0.03 electron. A positive imbalance makes Vzz more positive, but uneven p orbitals, which aren't counted, often outweigh it.", "Where the asymmetry is near 1, Vzz's sign and axis say little.", "The remaining notes are on the crystal's structure and ground state.", "Another structure of this formula, one built by analogy with a form of Ca₂MnO₄, in space group I4_1/acd, lies 33 meV per atom below the crystal.", "The electrons with a U may settle in several states, and this is the lowest that a search found in this cell."]}, "run_times": {"this_property": ["r²SCAN+U single point with electric field gradients (28 atoms, 112 k-points, spin-polarised): 88 s on 16 vCPUs (AMD EPYC).", "r²SCAN+U single point (28 atoms, 112 k-points, spin-polarised): 1.8 min on 16 vCPUs (AMD EPYC).", "Together these used 53 vCPU-minutes."]}}